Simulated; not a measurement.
{"material": "amorphous SiO₂/largely crystalline HfO₂ with an oxide layer of 75% Al and 25% W", "family": "dipole layers between amorphous silica and largely crystalline hafnia", "design": {"dopant": "W", "codopant": "Al", "share": 75}, "added_cations_1e14_per_cm2": {"Al": 5.44, "W": 1.81}, "method": "Learned potentials made this structure. NEP89 quenched the two films, and PET-MAD relaxed them, and then, with every mass set to 25 u, melted the middle of the stack at 5000 K, held it at 3200 K for 4.5 ps, cooled it to 1400 K in 9 ps and then to 100 K, and relaxed it. r²SCAN at 500 eV (PAW, Γ point, dipole correction) then relaxed it for up to 12 steps, towards 0.12 eV/Å. Atoms tagged 0 stayed where the potentials put them, and those tagged 2 moved as one body. The undoped stacks' and crystalline oxides' values were calculated beforehand in the DFT code, with the same PAW files. A threshold shift is the vacuum step of a blank, which is the same stack with a layer of HfO₂, less this stack's.", "check_against_measurements": "This method missed its check: for six elements, differences between mean shifts were 0.32 V off, where 0.25 was allowed and predicting no change gives 0.44. That supports a large change's direction, and not its size. The other quantities are unchecked. Measured with Al alone, in other stacks: +40 mV for each 10¹⁴/cm² (Suarez-Segovia et al., IEEE Electron Device Letters), and +0.12 V for 0.56 nm of its oxide (Zheng et al., IEEE Transactions on Electron Devices, 2022). No measured shift was compared for W.", "limits": "There is no silicon channel, gate metal or fixed charge, and the layer was put at the interface by hand. The potentials have no explicit long-range electrostatics. PET-MAD's energies favour large dipoles more than r²SCAN's do, so it probably exaggerates differences between layers. The slab's free faces can set its gap. The melt's height is fixed by an assumed volume for each oxide, which the added thickness mostly repeats.", "note": "This is one small glass. Its step scatters from glass to glass by 0.6 to 1.2 V, depending on the layer, so only the mean of many is a prediction. A state's shares are as the DFT code divides it among the atoms, and another division would give other shares.", "zero_of_the_shifts": "The blank only adds HfO₂ to HfO₂, which should shift nothing, yet its vacuum step lies 0.26 ± 0.05 V from that of the stack with no layer, for an unknown cause. So the zero of these shifts is unsure by about that much, and those from the blank were mostly more negative than the measured ones.", "threshold_shift_of_all_cells_V": {"mean": 0.065, "standard_error": 0.077, "cells": 125, "mean_from_the_stack_with_no_layer": 0.329}, "r2SCAN": {"vacuum_step_hafnia_less_silica_eV": -1.071, "slab_gap_eV": 2.746, "highest_filled_state_shares": {"O": 0.95, "Si": 0.0, "Hf": 0.05, "Al": 0.0, "W": 0.0}, "lowest_empty_state_shares": {"O": 0.38, "Si": 0.01, "Hf": 0.05, "Al": 0.02, "W": 0.54}, "threshold_shift_V": 0.044, "largest_force_left_eV_per_angstrom": 0.258, "dopants": {"Al": {"effective_coordination_number": 4.23, "oxygen_bond_angstrom": 1.793, "share_of_its_oxygens_on_Si": 0.5, "share_of_its_oxygens_on_Hf": 0.45}, "W": {"effective_coordination_number": 5.02, "oxygen_bond_angstrom": 1.882, "share_of_its_oxygens_on_Si": 0.09, "share_of_its_oxygens_on_Hf": 0.64}}, "Si_O_Si_bridges": 40, "oxygens_on_one_Si": 16, "O_O_bonds": 0}, "structure_from_the_learned_potentials": {"cell_angstrom": [10.5, 10.5, 29.0], "elements": "O Si O Si O O O O O O Si O Si O O O O Si O Si O O O Si O O Si O O O O Si Si Si O O Si O Si O O O O O O O Si Si Si O Si O Si Si O Si O O O O Si O Si Si O O O O O O Si O O Hf O O O O O O O Hf O O Hf O O Hf Hf Hf Hf O O O O O Hf O O O O O Hf O Hf Hf Hf O Hf O Hf Hf O O O Hf O Hf Hf O O O O Hf O O O O O O Hf O O Hf O O Hf O O Hf Hf O O O O O O Al O O O O O Al W O O O O Al O O Al Al O Al W", "tags": "10001100010110110101101110011001111100011100111000100111100001000000010011211212221112221112221121211221212112211211211221221222211222112112221111111111111111111111111", "positions_angstrom": [[1.487, 3.891, 9.441], [8.499, 0.38, 6.411], [6.005, 5.307, 8.004], [9.253, 5.872, 6.946], [8.953, 8.538, 13.277], [6.808, 3.517, 10.034], [2.183, 1.842, 8.192], [8.112, 10.235, 7.854], [0.698, 2.908, 6.272], [6.336, 8.916, 9.235], [9.8, 2.844, 7.119], [0.33, 7.006, 10.346], [1.028, 2.318, 9.218], [5.594, 0.103, 7.385], [2.51, 3.628, 11.693], [7.104, 9.241, 11.683], [1.512, 9.627, 7.861], [6.706, 8.076, 10.574], [10.091, 1.973, 8.455], [9.42, 7.541, 9.686], [4.241, 4.148, 9.632], [7.318, 10.379, 5.399], [6.787, 0.985, 9.719], [2.784, 4.442, 10.313], [5.58, 7.072, 11.059], [7.854, 5.862, 6.114], [1.434, 7.113, 6.097], [4.035, 7.551, 13.153], [2.695, 8.359, 9.813], [1.994, 0.681, 5.832], [9.397, 4.352, 7.485], [4.221, 4.203, 14.2], [10.257, 1.638, 11.817], [1.58, 3.795, 13.002], [7.4, 5.44, 17.735], [8.063, 7.123, 10.499], [5.011, 2.874, 6.196], [5.503, 6.865, 5.896], [4.252, 7.87, 5.904], [9.499, 9.126, 10.072], [1.925, 8.444, 12.106], [0.849, 1.536, 10.625], [9.069, 6.907, 8.21], [4.816, 9.271, 5.188], [3.316, 8.225, 15.399], [2.639, 5.995, 10.779], [7.219, 2.116, 10.779], [2.5, 8.381, 8.252], [2.096, 2.129, 6.588], [8.59, 2.023, 6.389], [1.846, 7.407, 10.814], [5.71, 4.23, 5.615], [5.738, 3.947, 8.88], [0.602, 6.274, 14.532], [8.8, 2.103, 11.224], [7.508, 8.342, 14.066], [0.889, 5.257, 13.282], [1.685, 7.072, 7.717], [0.053, 6.23, 5.978], [9.991, 10.393, 6.105], [1.025, 9.971, 6.331], [6.404, 1.752, 12.148], [6.66, 10.376, 8.567], [6.28, 5.552, 6.403], [3.852, 8.416, 7.371], [5.303, 1.534, 5.314], [3.381, 3.003, 6.162], [5.571, 2.79, 7.741], [1.128, 8.597, 5.502], [4.061, 10.258, 13.489], [5.718, 0.02, 5.762], [2.946, 6.941, 5.411], [0.698, 2.247, 16.572], [7.845, 10.247, 16.267], [6.421, 9.034, 21.992], [5.77, 3.399, 17.3], [9.689, 0.239, 17.913], [6.419, 3.787, 21.993], [4.441, 0.903, 18.151], [8.172, 3.461, 23.804], [8.171, 8.712, 23.805], [4.669, 4.902, 22.287], [4.811, 4.868, 12.87], [0.933, 10.363, 20.162], [9.41, 1.391, 19.695], [9.92, 9.035, 21.989], [1.178, 1.019, 23.752], [8.17, 10.15, 22.279], [1.101, 3.568, 17.976], [2.871, 0.371, 19.531], [9.91, 5.926, 19.674], [9.923, 1.061, 21.798], [4.672, 1.019, 23.751], [2.917, 3.788, 21.994], [3.077, 6.878, 17.717], [9.652, 10.323, 15.287], [4.672, 10.149, 22.28], [4.651, 10.158, 20.219], [1.168, 3.459, 23.812], [0.365, 8.409, 16.986], [6.725, 6.977, 13.748], [6.42, 6.311, 21.802], [2.92, 7.565, 23.383], [6.985, 1.439, 15.413], [2.92, 2.312, 23.379], [6.597, 4.257, 19.235], [9.921, 2.315, 23.38], [4.419, 5.299, 15.398], [5.713, 0.95, 13.749], [1.166, 8.712, 23.806], [1.17, 4.9, 22.286], [0.015, 8.973, 18.88], [1.303, 4.991, 20.17], [2.923, 1.065, 21.792], [8.101, 10.428, 20.196], [0.838, 0.305, 16.41], [4.666, 3.459, 23.807], [2.992, 5.958, 19.597], [7.875, 5.99, 15.94], [9.923, 3.784, 21.993], [8.163, 1.022, 23.749], [0.252, 5.468, 17.809], [1.176, 6.272, 23.756], [1.169, 10.151, 22.278], [8.232, 4.946, 20.191], [2.925, 6.315, 21.799], [2.919, 9.04, 21.997], [9.92, 6.311, 21.802], [8.172, 6.271, 23.757], [5.117, 2.825, 14.496], [6.24, 0.821, 19.555], [6.418, 1.062, 21.793], [4.672, 8.709, 23.805], [6.421, 7.563, 23.384], [7.351, 4.374, 15.074], [1.262, 7.4, 19.304], [9.921, 7.567, 23.381], [4.839, 5.269, 19.998], [3.076, 4.387, 18.174], [6.418, 2.314, 23.377], [8.172, 4.901, 22.284], [4.67, 6.268, 23.761], [1.558, 10.157, 14.462], [6.839, 10.385, 17.858], [0.39, 2.657, 12.929], [3.376, 2.386, 16.376], [6.778, 9.787, 14.306], [8.849, 9.422, 11.654], [2.004, 10.166, 17.872], [2.683, 3.662, 14.176], [7.829, 8.152, 15.705], [7.692, 2.38, 19.299], [0.824, 7.836, 14.144], [6.444, 3.094, 15.702], [4.074, 2.711, 17.921], [1.712, 6.083, 15.74], [9.678, 5.997, 15.195], [2.426, 2.233, 19.012], [9.977, 0.123, 12.447], [5.367, 6.485, 12.656], [9.132, 7.648, 19.215], [10.244, 3.105, 19.222], [3.419, 6.549, 16.025], [10.437, 9.438, 13.954], [5.226, 2.696, 19.632], [1.242, 6.938, 17.389], [2.914, 8.836, 13.725]]}, "structure_after_r2SCAN": {"cell_angstrom": [10.5, 10.5, 29.0], "elements": "O Si O Si O O O O O O Si O Si O O O O Si O Si O O O Si O O Si O O O O Si Si Si O O Si O Si O O O O O O O Si Si Si O Si O Si Si O Si O O O O Si O Si Si O O O O O O Si O O Hf O O O O O O O Hf O O Hf O O Hf Hf Hf Hf O O O O O Hf O O O O O Hf O Hf Hf Hf O Hf O Hf Hf O O O Hf O Hf Hf O O O O Hf O O O O O O Hf O O Hf O O Hf O O Hf Hf O O O O O O Al O O O O O Al W O O O O Al O O Al Al O Al W", "tags": "10001100010110110101101110011001111100011100111000100111100001000000010011211212221112221112221121211221212112211211211221221222211222112112221111111111111111111111111", "positions_angstrom": [[1.442, 3.852, 9.462], [8.499, 0.38, 6.411], [6.005, 5.307, 8.004], [9.253, 5.872, 6.946], [8.886, 8.312, 13.206], [6.761, 3.472, 10.078], [2.183, 1.842, 8.192], [8.112, 10.235, 7.854], [0.698, 2.908, 6.272], [6.323, 8.896, 9.178], [9.8, 2.844, 7.119], [0.284, 6.963, 10.36], [1.018, 2.273, 9.228], [5.594, 0.103, 7.385], [2.586, 3.455, 11.612], [6.996, 9.216, 11.63], [1.512, 9.627, 7.861], [6.619, 8.039, 10.526], [10.091, 1.973, 8.455], [9.372, 7.504, 9.703], [4.226, 4.16, 9.585], [7.318, 10.379, 5.399], [6.753, 0.966, 9.726], [2.774, 4.386, 10.296], [5.457, 7.025, 10.912], [7.854, 5.862, 6.114], [1.434, 7.113, 6.097], [3.914, 7.316, 13.087], [2.658, 8.308, 9.818], [1.994, 0.681, 5.832], [9.397, 4.352, 7.485], [4.269, 3.994, 14.146], [10.241, 1.48, 11.791], [1.672, 3.552, 12.937], [7.688, 4.752, 18.039], [7.991, 7.088, 10.481], [5.011, 2.874, 6.196], [5.503, 6.865, 5.896], [4.252, 7.87, 5.904], [9.435, 9.08, 10.088], [1.866, 8.387, 12.121], [0.825, 1.406, 10.584], [9.069, 6.907, 8.21], [4.816, 9.271, 5.188], [3.263, 7.923, 15.425], [2.592, 5.928, 10.794], [7.196, 2.057, 10.817], [2.5, 8.381, 8.252], [2.096, 2.129, 6.588], [8.59, 2.023, 6.389], [1.805, 7.353, 10.82], [5.71, 4.23, 5.615], [5.738, 3.947, 8.88], [0.608, 5.98, 14.42], [8.791, 2.012, 11.224], [7.485, 7.983, 14.073], [1.06, 5.043, 13.172], [1.685, 7.072, 7.717], [0.053, 6.23, 5.978], [9.991, 10.393, 6.105], [1.025, 9.971, 6.331], [6.432, 1.614, 12.204], [6.66, 10.376, 8.567], [6.28, 5.552, 6.403], [3.852, 8.416, 7.371], [5.303, 1.534, 5.314], [3.381, 3.003, 6.162], [5.571, 2.79, 7.741], [1.128, 8.597, 5.502], [4.092, 10.027, 13.608], [5.718, 0.02, 5.762], [2.946, 6.941, 5.411], [0.61, 1.733, 16.542], [7.774, 9.902, 16.273], [6.16, 8.273, 21.951], [5.582, 3.01, 17.374], [9.476, -0.328, 17.86], [6.157, 3.026, 21.952], [4.192, 0.254, 18.112], [7.91, 2.7, 23.763], [7.909, 7.951, 23.764], [4.407, 4.14, 22.246], [4.792, 4.692, 12.807], [0.681, 9.683, 20.118], [9.179, 0.724, 19.711], [9.658, 8.274, 21.947], [0.916, 0.258, 23.71], [7.908, 9.389, 22.237], [0.856, 3.005, 18.002], [2.633, -0.286, 19.468], [9.5, 5.215, 19.534], [9.661, 0.299, 21.756], [4.41, 0.258, 23.71], [2.656, 3.027, 21.953], [2.88, 6.332, 17.767], [9.576, 9.866, 15.258], [4.41, 9.388, 22.238], [4.389, 9.434, 20.163], [0.906, 2.698, 23.77], [-0.03, 7.706, 16.996], [6.611, 6.849, 13.448], [6.159, 5.55, 21.761], [2.658, 6.804, 23.342], [6.973, 1.201, 15.514], [2.658, 1.551, 23.338], [6.393, 3.549, 19.301], [9.659, 1.553, 23.338], [4.358, 5.048, 15.382], [5.776, 0.717, 13.793], [0.904, 7.951, 23.764], [0.908, 4.138, 22.245], [-0.327, 8.309, 18.871], [1.023, 4.277, 20.015], [2.661, 0.304, 21.75], [7.908, 9.693, 20.121], [0.698, -0.194, 16.412], [4.404, 2.698, 23.766], [2.751, 5.277, 19.564], [8.306, 5.643, 16.35], [9.662, 3.023, 21.951], [7.901, 0.261, 23.708], [-0.099, 4.9, 17.596], [0.915, 5.51, 23.714], [0.907, 9.39, 22.237], [8.018, 4.118, 20.276], [2.663, 5.554, 21.758], [2.657, 8.278, 21.956], [9.658, 5.55, 21.76], [7.91, 5.51, 23.716], [5.232, 2.667, 14.477], [5.996, 0.081, 19.499], [6.157, 0.3, 21.752], [4.41, 7.948, 23.764], [6.159, 6.802, 23.342], [7.345, 4.288, 15.441], [0.918, 6.721, 19.256], [9.659, 6.806, 23.34], [4.557, 4.522, 19.987], [2.837, 3.763, 18.055], [6.156, 1.553, 23.336], [7.91, 4.14, 22.243], [4.409, 5.507, 23.72], [1.494, 9.869, 14.476], [6.62, 9.775, 17.764], [0.442, 2.464, 12.89], [3.493, 1.734, 16.24], [6.806, 9.491, 14.373], [8.735, 9.312, 11.663], [1.766, 9.46, 17.837], [2.768, 3.337, 14.106], [7.778, 7.652, 15.684], [7.43, 1.665, 19.35], [0.8, 7.553, 14.096], [6.421, 2.901, 15.808], [3.892, 2.098, 17.877], [1.622, 5.754, 15.708], [9.659, 5.59, 14.914], [2.204, 1.59, 18.898], [9.92, -0.024, 12.445], [5.263, 6.324, 12.478], [8.773, 6.98, 19.169], [9.915, 2.443, 19.106], [3.313, 6.232, 16.05], [10.405, 9.138, 13.856], [4.99, 1.97, 19.568], [1.033, 6.361, 17.382], [2.907, 8.617, 13.771]]}, "run_times": ["melt and quench of 2 cells with the learned potential PET-MAD, 64 runs (167 atoms): 2,477 to 5,431 s each on 4 vCPUs (AMD EPYC, Intel Xeon).", "r²SCAN relaxation, 128 runs (167 atoms): 90 to 1,024 s each on 16 vCPUs (AMD EPYC, Intel Xeon).", "HSE06 single point, 4 runs (167 atoms): 403 to 511 s each on 16 vCPUs (AMD EPYC)."]}